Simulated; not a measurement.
{"property": "capture of carriers at a defect's level", "host": "wurtzite AlN", "formula": "AlN", "space_group": "P6_3mc", "defect": "P on a site of Al", "symbol": "P_Al", "level": "(-1/-2)", "series": ["Capture at the levels of P_Al in wurtzite AlN", "Capture at the (-1/-2) level of P_Al in wurtzite AlN, alone and with a neighbouring defect", "Capture at the (-1/-2) level of defects on a site of Al in wurtzite AlN", "Capture at the (-1/-2) level of P on a cation's site, in several hosts"], "method": "Every value is calculated by DFT, and not measured, in our plane-wave PAW DFT code. Each is under its method's name: the screened hybrid HSE06; DD-r²SCAN, which is r²SCAN with a share of 1/ε∞ = 0.236 of unscreened exact exchange; the middle-range hybrid HISS; or plain r²SCAN, whose gap is too narrow. The cell has 160 sites, on r²SCAN's lattice, with one mean-value k-point and smooth cutoffs centred on 480 eV (HSE06 and HISS) and 510 eV (DD-r²SCAN and r²SCAN). Each charge's start came from a search of many sites, shapes and spins in r²SCAN and HSE06. HSE06 relaxed those starts. To find two states that a downhill path joins, one charge's structure is then given the other charge and relaxed. Each method relaxed both states at those spins, and followed each along the line through the minima, with closed shells kept unpolarised. Lower electronic states were searched for at both minima's structures, and not at the other points. The points take a looser SCF tolerance than the default, which moved a test's energy by under 0.2 meV. Where the carrier leaves its orbital on the defect, the difference of the two curves is extended as a straight line. Levels have Kumagai and Oba's correction (Phys. Rev. B 89, 195205), and count from that method's own band edges. The ions beyond the cell are added, as a second vibration that a point charge displaces, to the relaxation energies, Huang–Rhys factors, light, barriers and cross-sections. Cross-sections follow Alkauskas, Yan and Van de Walle (Phys. Rev. B 90, 075202), on each method's anharmonic curves. All take HSE06's electron–phonon coupling with the bands within 26 meV of the edge, uncorrected for the cell's charge, and a point charge's Sommerfeld factor at HSE06's harmonic mean mass. That analysis is by our own code. There is no spin–orbit coupling, dispersion term, vibrational entropy or narrowing of the gap by vibrations.", "lab_check": {"result": "This kind missed most of the marks that were set before it was compared with measurements. Only its levels passed. The figures are HSE06's, mostly for Si, Ge and GaN, and no gate oxide or silicon nitride was checked.", "levels": "Passed in HSE06 and DD-r²SCAN, and missed in the other two. 55 of 57 were found, and missed by 0.13 eV on average (10% of the gap), and by up to 0.67. DD-r²SCAN's missed by 0.13, HISS's by 0.18 and r²SCAN's by 0.28. Differences within a host missed by 0.14 eV, which is 90% of their mean size, though those over 0.2 eV had the right sign in 93% of pairs. The only three in oxides (Ga₂O₃ and ZnO) were all about 0.4 eV too shallow (34 to 71% of their depth). HSE06's gaps of GaN and AlN are 8% too narrow, and the other hybrids' 5 to 16% too wide. Oxides' gaps may be further off.", "relaxation_energies": "Missed. 20 were too large by 0.17 eV on average (53% of the measured mean), as an offset and not a factor, and the other hybrids' were larger still. In GaN about 0.07 eV of that comes from how the measured ones are defined. Changes within a host were good to 28%, and those over 0.1 eV had the right sign in 96% of pairs. Ten phonon energies were 37% too low, largely as they leave out the ions beyond the cell.", "light": "Missed. All 16 energies were too low, by 0.45 eV on average (17%; DD-r²SCAN's missed by 12% and HISS's by 11%) and by up to 1.3 in ZnO, though changes over 0.2 eV within a host all had the right sign. Ten widths in GaN were within 11% on average, but their order was unreliable.", "cross_sections": "Missed badly. 30 of 44 got a value. The 16 that release under three times their relaxation energy were off by a median factor of 10, and by up to 10⁵. The other 14 were off by a median factor of about 6,000, and by up to 10¹⁰ or more, nearly all too low, as were all 7 at attractive centres.", "barriers": "Missed. The cross-sections' own had a value for only 11, which missed by 0.02 eV on average, or as much as their size. Of the 16 classical barriers on the curves, 8 were under 0.1 eV, and the rest were 0.12 to 2.3 eV. So a high barrier or a small cross-section here doesn't show that the real capture is slow."}, "known_error": "A random sample, of 69 levels of 25 defects, was repeated in HSE06 in a cell about twice as large, at one k-point. In gaps over 2 eV the levels moved by 0.3% of the gap on average, the relaxation energies by 1.5% of their mean and the barriers by 5% of theirs. In narrower gaps those were 1.3%, 7% and 27%, the last mostly in a few cases. Cross-sections typically moved under twofold, but at worst by over 10⁵ (in Ge). By the later, fuller set of those repeats, about one in nine distances between the minima, and one in seven Huang–Rhys factors, moved by 10% or more. Searching 26 crossings in all coordinates changed their barriers by about 20% of their mean, and lowered 5 by over 0.1 eV. In a small cell, VASP's HSE06 repeated 172 sums of the two relaxation energies to 0.3% of their mean in the wider gaps, and to 0.5% in the narrower. In one more it ended in another electronic state, and was 55% higher. A barrier that rests on an extended curve is rough. Searching 47 defects again, with three times the random moves, found a state that was over 0.1 eV lower at 5 of their 154 stable charges (3%), all in oxides.", "definitions": "Q is the mass-weighted distance along the straight line from the higher charge's minimum (x = 0) to the lower's (x = 1). A charge's relaxation energy is its energy at the other's structure above its own minimum. Its phonon energy is from the cell's curvature along Q about that minimum, and its Huang–Rhys factor counts the phonons in its relaxation. A barrier on the curves is the least classical energy at which the two states meet, with the carrier at its band's edge. Tunnelling or a crossing off the line can make a real activation energy far lower, and a repulsive centre's field adds to it. Marcus's is (released − λ)²/4λ, for the mean relaxation energy λ, where the two are within twofold. A capture is inverted if it releases more than the final charge's relaxation energy. Light's energies are vertical ones, between the level and that band's edge. They're given where they lie in the gap and both charges keep the carrier on the defect, and don't show that it glows. A width is at half height, for a Gaussian. It takes one vibration along the line for all those in the cell, and so is narrower than they would give wherever soft and stiff ones both take part. A cross-section is for direct capture by many phonons alone, into one final structure, and is the coefficient over √(3kT/m), with the density-of-states mass. It leaves out capture through excited or hydrogen-like states, other vibrations, Auger capture and light, so a real one can be far larger. The carrier is taken to be in its band, though many oxides trap holes by themselves. A host's atom between the sites, with an empty site beside it, has sometimes just swung aside by about 1 Å, with its bonds whole. A small v is a vacancy.", "notes_with_values_in_HSE06_unless_they_name_another_method": ["Some of these results are doubtful; see the notes after them."], "band_gap_eV": {"HSE06": 5.59, "DD-r²SCAN": 6.65, "HISS": 6.62, "r²SCAN": 4.91}, "level_above_valence_band_eV": {"HSE06": 4.51, "DD-r²SCAN": 5.07, "HISS": 5.01, "r²SCAN": 4.0}, "distance_between_the_minima_u½Å": {"HSE06": 1.53, "DD-r²SCAN": 1.51, "HISS": 1.5, "r²SCAN": 1.51}, "longest_move_of_an_atom_Å": {"HSE06": 0.22, "DD-r²SCAN": 0.21, "HISS": 0.21, "r²SCAN": 0.21}, "part_of_each_relaxation_energy_from_ions_beyond_the_cell_eV": 0.2, "states": [{"charge": -1, "net_spin_μB": 1, "structure_in_HSE06": "One P lies 0.47 Å from a 4-fold site of Al, with 2 N at 1.77 Å. Of the host's other atoms, these have drawn together: Al–N from 3.08 to 2.03 Å.", "relaxation_energy_eV": {"HSE06": 0.9, "DD-r²SCAN": 0.94, "HISS": 0.97, "r²SCAN": 0.86}, "phonon_energy_meV": {"HSE06": 51, "DD-r²SCAN": 54, "HISS": 55, "r²SCAN": 51}, "Huang_Rhys_factor": {"HSE06": 15.0, "DD-r²SCAN": 16.0, "HISS": 16.0, "r²SCAN": 15.0}}, {"charge": -2, "net_spin_μB": 0, "structure_in_HSE06": "One P lies 0.59 Å from a 4-fold site of Al, with 2 N at 1.83 Å and 2 Al at 2.55 Å. Of the host's other atoms, these have drawn together: Al–N from 3.08 to 2.01 Å.", "relaxation_energy_eV": {"HSE06": 0.97, "DD-r²SCAN": 1.02, "HISS": 1.04, "r²SCAN": 0.94}, "phonon_energy_meV": {"HSE06": 52, "DD-r²SCAN": 54, "HISS": 56, "r²SCAN": 52}, "Huang_Rhys_factor": {"HSE06": 17.0, "DD-r²SCAN": 17.0, "HISS": 17.0, "r²SCAN": 16.0}}], "electron_capture": {"reaction": "P_Al(-1) + e⁻ → P_Al(-2)", "centre": "repulsive", "energy_released_eV": {"HSE06": 1.08, "DD-r²SCAN": 1.57, "HISS": 1.61, "r²SCAN": 0.9}, "barrier_on_the_curves_eV": {"HSE06": 0.0, "DD-r²SCAN": 0.08, "HISS": 0.08, "r²SCAN": 0.0}, "Marcus's_barrier_eV": {"HSE06": 0.01, "DD-r²SCAN": 0.09, "HISS": 0.09, "r²SCAN": 0.0}, "emitted_light_eV": {"HSE06": 0.12, "DD-r²SCAN": 0.56, "HISS": 0.57}, "absorbed_light_that_frees_the_carrier_eV": {"HSE06": 1.98, "DD-r²SCAN": 2.52, "HISS": 2.58, "r²SCAN": 1.76}, "direct_multiphonon_cross_section_at_300_K_cm²": {"HSE06": 1.4e-17, "DD-r²SCAN": 3.2e-18, "HISS": 3e-18, "r²SCAN": 1.4e-17}, "its_range_among_the_hybrids_in_decades": 0.7, "in_HSE06": {"coupling_eV_per_u½Å": 0.028, "coupling_taken_at": "P_Al(-2)", "Sommerfeld_factor_at_300_K": 0.0077, "coefficient_at_300_K_cm³_per_s": 3e-10, "cross_section_cm²": {"150 K": 3.6e-18, "450 K": 2.5e-17}, "its_activation_energy_near_300_K_eV": 0.04}}, "hole_capture": {"reaction": "P_Al(-2) + h⁺ → P_Al(-1)", "centre": "attractive", "energy_released_eV": {"HSE06": 4.51, "DD-r²SCAN": 5.07, "HISS": 5.01, "r²SCAN": 4.0}, "barrier_rests_on_an_extended_curve_in": "HSE06, DD-r²SCAN, HISS and r²SCAN", "barrier_on_the_curves_eV": {"HSE06": "over 2.5", "DD-r²SCAN": "over 2.5", "HISS": "over 2.5", "r²SCAN": "over 2.5"}, "Marcus's_barrier_eV": {"HSE06": "over 2.5", "DD-r²SCAN": "over 2.5", "HISS": "over 2.5", "r²SCAN": "over 2.5"}, "emitted_light_eV": {"HSE06": 3.61, "DD-r²SCAN": 4.13, "HISS": 4.04, "r²SCAN": 3.14}, "its_width_at_0_K_eV": {"HSE06": 0.55, "DD-r²SCAN": 0.56, "HISS": 0.58, "r²SCAN": 0.53}, "absorbed_light_that_frees_the_carrier_eV": {"HSE06": 5.48, "DD-r²SCAN": 6.09, "HISS": 6.05}, "doubts_on_the_cross_section": "In HSE06 the capture releases over three times its relaxation energy, where one vibration gives far too little, and other routes usually take over. An attractive centre often captures much faster through its hydrogen-like states.", "direct_multiphonon_cross_section_at_300_K_cm²": {"HSE06": "under 1e-24", "DD-r²SCAN": "under 1e-24", "HISS": "under 1e-24", "r²SCAN": "under 1e-24"}, "in_HSE06": {"coupling_eV_per_u½Å": 0.059, "coupling_taken_at": "P_Al(-1)", "Sommerfeld_factor_at_300_K": 32.0}}, "agreement_between_methods": {"the_level_lies": {"in the gap's upper half": "HSE06, DD-r²SCAN, HISS and r²SCAN"}, "the_lower_barrier_on_the_curves_is": {"the electron's": "HSE06, DD-r²SCAN, HISS and r²SCAN"}, "the_electron's_capture_is": {"inverted": "HSE06, DD-r²SCAN and HISS", "not inverted": "r²SCAN"}, "the_hole's_capture_is": {"inverted": "HSE06, DD-r²SCAN, HISS and r²SCAN"}, "range_of_λ_among_the_hybrids_as_percent_of_its_mean": 7}, "atoms_in_HSE06": {"orbital_that_takes_the_carrier": "By Löwdin's projections at x = 0.5 and one k-point, which can make like atoms differ, it has 52% on P1 (mostly p) and 15% on N3 (mostly p), and 2% on the half of the atoms that is furthest from the defect.", "bonds_and_near_distances_that_change_most_Å_from_-1_to_-2": ["P1–N3 2.52 → 2.87", "Al2–P1 2.703 → 2.547", "Al1–P1 2.702 → 2.547", "N2–P1 1.769 → 1.833", "N1–P1 1.768 → 1.831", "N4–Al2 1.897 → 1.950", "Al3–N1 1.945 → 1.897"], "columns": "atom | place at x = 0, in Å from the defect's middle | move to x = 1, in Å | moments at x = 0 and 1, in μB | Bader charges likewise", "nearest_atoms": ["P1 | 0.00 0.00 0.00 | -0.09 0.06 0.07 | 0.43 0.00 | 1.17 0.51", "N1 | 0.35 1.54 -0.80 | 0.01 0.06 -0.01 | 0.06 0.00 | -2.34 -2.33", "N2 | -1.15 -1.08 -0.80 | -0.03 -0.04 -0.01 | 0.06 0.00 | -2.35 -2.32", "N3 | 2.08 -1.21 -0.76 | 0.18 -0.11 -0.08 | 0.15 0.00 | -2.29 -2.40", "Al1 | -2.69 -0.20 -0.06 | 0.07 0.04 0.02 | 0.04 0.00 | 2.48 2.48", "Al2 | -1.18 2.43 -0.05 | 0.00 -0.07 0.02 | 0.04 0.00 | 2.48 2.48", "Al3 | 1.94 2.41 -0.09 | -0.01 -0.01 -0.01 | 0.01 0.00 | 2.48 2.48", "N4 | -1.16 4.22 -0.66 | -0.01 -0.02 0.01 | 0.00 0.00 | -2.48 -2.48"]}, "curves_in_HSE06": {"columns": "x | Q in u½Å | the cell's energy in eV above its own minimum, of P_Al(-1) | of P_Al(-2). Brackets mark a point that the curve leaves out, as one charge's electrons are changing their state there or before it, and a dash one that wasn't obtained.", "points": ["-1.99 | -3.04 | 2.300 | –", "-1.37 | -2.10 | 1.356 | (3.654)", "-0.89 | -1.36 | 0.597 | (2.605)", "-0.44 | -0.67 | 0.145 | 1.569", "0.00 | 0.00 | 0.000 | 0.767", "0.25 | 0.38 | 0.046 | 0.431", "0.50 | 0.77 | 0.180 | 0.191", "0.75 | 1.15 | 0.399 | 0.048", "1.00 | 1.53 | 0.697 | 0.000", "1.43 | 2.19 | 1.377 | 0.138", "1.90 | 2.90 | 2.337 | 0.597", "2.38 | 3.64 | 3.548 | 1.398", "2.88 | 4.41 | (5.077) | 2.602"]}, "host_crystal": {"primitive_cell_Å": ["3.1071 0.0000 0.0000", "-1.5536 2.6908 0.0000", "0.0000 0.0000 4.9789"], "supercell_matrix": [[-4, 0, 0], [1, -2, 2], [2, 5, 0]], "nearest_image_Å": 12.4, "means_over_directions_in_r²SCAN": {"optical_permittivity": 4.24, "static_permittivity": 8.23, "mean_longitudinal_optical_phonon_meV": 113}, "masses_of_one_band_and_valley_in_HSE06": {"electron": {"density_of_states": 0.3, "harmonic_mean": 0.3}, "hole": {"density_of_states": 1.6, "harmonic_mean": 0.64}}}, "notes_on_the_results": {"notes_with_values_in_HSE06_unless_they_name_another_method": ["P_Al(-1) is never the lowest charge (a negative U), by at least 0.20 eV: 0 and -2 are equal at 4.71 eV from the valence band's edge."]}, "run_times": ["HSE06 relaxation and search for lower electronic states in our DFT code, 3 runs (160 atoms): 18 to 21 s each on one H100.", "HSE06 in our DFT code: both charges' relaxations, the points of both curves, and the searches for lower electronic states (160 atoms): 108 s on one H100.", "HSE06 relaxation of the perfect supercell, and band edges in the primitive cell, in our DFT code (160 atoms): 16 s on one H200.", "HSE06 electron–phonon couplings with the band edges in our DFT code (160 atoms): 79 s on one H100.", "DD-r²SCAN in our DFT code: both charges' relaxations, the points of both curves, and the searches for lower electronic states (160 atoms): 141 s on one H100.", "DD-r²SCAN relaxation of the perfect supercell, and band edges in the primitive cell, in our DFT code (160 atoms): 17 s on one H200.", "HISS in our DFT code: both charges' relaxations, the points of both curves, and the searches for lower electronic states (160 atoms): 151 s on one H100.", "HISS relaxation of the perfect supercell, and band edges in the primitive cell, in our DFT code (160 atoms): 34 s on one H200.", "r²SCAN in our DFT code: both charges' relaxations, the points of both curves, and the searches for lower electronic states (160 atoms): 439 s on 32 vCPUs (AMD EPYC 9755).", "r²SCAN relaxation of the perfect supercell, and band edges in the primitive cell, in our DFT code (160 atoms): 12 s on one H200."]}